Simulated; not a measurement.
{"formula": "Y4Pt3Cu", "space_group": "Pmm2", "property": "orbital make-up of the electronic states", "method": {"name": "r²SCAN, with Löwdin's projections of the states", "program": "our DFT code", "known_error": "In our tests on 61 crystals, our DFT code and VASP agreed within 0.05 eV on a centre and 1 point on a share nine times in ten, but another choice of orbitals often changes a share by 10 to 60% of itself, and typically moves a centre by 0.1 eV, or by 0.3 for an early metal's d and 0.7 for a metal's p."}, "notes": ["Our DFT code projects the states on free atoms' orbitals, made orthogonal by Löwdin's method, and our own script averages over energy, so counts and shares are approximate.", "A shell's centre is the mean energy of the middle 80% of its filled states, over all its element's atoms, and its marks are the means around their 10% and 90% points. Its count includes its share of the bonds, so a formally empty shell has one too.", "Energies are from the Fermi level, and states are counted down to −12 eV, or −17 for Y 4d. A shell may have gaps between its marks, so its centre is a mean and needn't be a level. Weight in a distant band can pull a mark far out, and the centre too.", "Densities of states are of both spins, and are converged to about 5%, except beside narrow peaks and in dips. Those at the Fermi level are averaged over about 0.1 eV, so beside a steep edge they take in its tail.", "The rest of the states lies in shells that aren't named, such as most elements' outer s, or in no orbital, as between the atoms. Most metals' empty p shells aren't projected on, so their neighbours' counts and shares take in part of that weight.", "The d shell of Y is wide enough to take in part of the neighbours' states, so its weight in the filled states and at the Fermi level can be too high.", "These states are calculated without spin–orbit coupling, which would split Pt 5d.", "The remaining notes are on the crystal's structure and ground state.", "The crystal lies 9 meV per atom above another structure of this formula, one built by analogy with a form of Tb₄Pt₃Cu, in space group Pm."], "values": {"filled_shells": {"Y 4d": {"electrons_per_atom": 2.0, "centre_eV": -2.51, "lower_mark_eV": -4.8, "upper_mark_eV": -0.2}, "Pt 5d": {"electrons_per_atom": 9.0, "centre_eV": -3.49, "lower_mark_eV": -4.6, "upper_mark_eV": -2.3}, "Cu 3d": {"electrons_per_atom": 9.7, "centre_eV": -3.18, "lower_mark_eV": -4.1, "upper_mark_eV": -2.5}}, "states_at_the_fermi_level_per_eV_per_atom": 0.64, "mean_states_per_eV_per_atom_in_ranges_from_the_fermi_level": {"−1.5 to 0 eV": 0.41, "−0.3 to 0 eV": 0.66, "0 to 0.3 eV": 0.58, "0 to 1.5 eV": 0.72}, "shares_at_the_fermi_level_percent": {"Y 4d": 64, "Pt 5d": 7, "Cu 3d": 1, "the rest": 28}, "states_at_the_fermi_level_per_eV_per_atom_of_its_element": {"Y 4d": 0.82, "Pt 5d": 0.12, "Cu 3d": 0.059}}, "structure": {"cell": {"a": 3.804, "b": 4.423, "c": 10.486}, "sites": [["Y", "1a", 0, 0, 0], ["Y", "1b", 0, 0.5, 0.2787], ["Y", "1c", 0.5, 0, 0.4986], ["Y", "1d", 0.5, 0.5, 0.7736], ["Pt", "1a", 0, 0, 0.7277], ["Pt", "1b", 0, 0.5, 0.55], ["Pt", "1c", 0.5, 0, 0.2123], ["Cu", "1d", 0.5, 0.5, 0.0634]], "relaxed_in": "r²SCAN", "starting_structure": "a calculated one from the Alexandria database"}, "ground_state": {"method": "r²SCAN", "program": "our DFT code", "energy_above_hull_meV_per_atom": 9, "magnetic_order": "none"}, "notes_on_the_results": {"notes": ["Within 1.5 eV of the Fermi level the density of states, per eV and atom and averaged over about 0.1 eV, is highest (0.98) at +0.95 eV. Within 1.5 eV of the Fermi level it is lowest (0.13) at the lower end of that range."]}, "run_times": {"this_property": ["Our DFT code, r²SCAN single point with density of states (8 atoms, 288 k-points, 1,785-point k-mesh for the density of states): 37 s on 16 vCPUs (AMD EPYC)."]}}